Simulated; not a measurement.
{"formula": "LaBi3Te6", "space_group": "P2_1/m", "property": "point defect", "of": {"defect": "interstitial Te"}, "method": {"name": "HSE06 supercell at one k-point, with the atoms held where r²SCAN+rVV10 left them after a search in PBEsol, and corrected for its size", "program": "VASP 6.6.1, with our DFT code for the band gap and the permittivities, and pydefect 0.10.1 for the correction"}, "notes": ["Charges from +2 to −2 were calculated, in a supercell of 60 atoms whose images lie 13.1 Å apart. There, at one mean-value k-point, away from Γ, VASP relaxed 17 defect structures with PBEsol, and then, with r²SCAN+rVV10, the best at each charge that the defect held. A relaxation stops, often at its first step in the second functional, once it is predicted to gain under 4 meV more in the first or 8 meV in the second, and that gain is counted. One that runs out of steps may have up to 50 meV left. The size correction (after Kumagai and Oba) uses a static permittivity of 25 to 43 by axis.", "Only its likeliest places were calculated, so a lower one may have been missed. Only the nearest neighbours are listed, so longer bonds may be left out.", "The remaining notes are on the crystal's structure and ground state.", "The ground state's band edges weren't searched for again with spin–orbit coupling, so its gap with that may be too wide. The ground state's two gaps alone don't show whether spin–orbit coupling has inverted the bands.", "Without spin–orbit coupling, the gap in r²SCAN+rVV10 of a compound of Pb, Bi or Po can be far wider than the real one, as it is in PbTe and Bi₂Te₃.", "With spin–orbit coupling a gap in r²SCAN+rVV10 is usually too narrow, unless the bands are inverted, so it needn't be nearer the real one than the gap without."], "caution": "Some of these results are doubtful; see the notes after them.", "structure": {"cell": {"a": 13.141, "b": 4.403, "c": 13.132, "beta": 110.34}, "sites": [["La", "2e", 0.1959, 0.25, 0.0437], ["Bi", "2e", 0.3423, 0.25, 0.4501], ["Bi", "2e", 0.6028, 0.25, 0.1483], ["Bi", "2e", 0.9598, 0.25, 0.6953], ["Te", "2e", 0.1217, 0.25, 0.4759], ["Te", "2e", 0.2342, 0.25, 0.8005], ["Te", "2e", 0.5626, 0.25, 0.3862], ["Te", "2e", 0.6011, 0.25, 0.9201], ["Te", "2e", 0.7577, 0.25, 0.7478], ["Te", "2e", 0.9721, 0.25, 0.1081]], "relaxed_in": "r²SCAN+rVV10", "starting_structure": "a calculated one from the Alexandria database"}, "values": {"host_band_gap_eV": 1.13, "stable_charges": null, "transition_levels": [{"charges": "+2/0", "above_valence_band_eV": 0.33, "below_conduction_band_eV": 0.8}]}, "ground_state": {"method": "r²SCAN+rVV10", "program": "our DFT code", "energy_above_hull_meV_per_atom": 27, "magnetic_order": "none"}, "notes_on_the_results": {"notes": ["VASP then ran HSE06 on four of the defect's structures and on the perfect cell, with the atoms held. Those are the states that were stable in r²SCAN or might become so, and the hybrid hasn't tested any other charge. The valence-band top is the perfect cell's highest level, moved by r²SCAN's step from its k-point to the true top, and the gap of 1.1 eV is HSE06's by our DFT code. These values leave out spin–orbit coupling, which narrows the ground state's gap by 0.79 eV.", "The study in r²SCAN has these doubts. A separate search, for the crystal's doping limits, found this defect lower, with a formation energy at the valence-band top of 3.58 eV at a charge of −2. So which charges are stable isn't settled, nor is any level or energy that this undercuts. The hybrid ran only on its structures, so a level beside a charge of −2 isn't settled here either.", "As the Fermi level rises through the gap, the defect's charge seems to go from +2 to 0. (+2/0) lies 0.33 eV above the valence-band top and 0.80 eV below the conduction-band bottom. It takes more than one electron at once (negative U), and there the charge +1 lies 0.30 eV higher. No negative state was found to be stable in the gap (though the crossing (0/−1) lies only 0.14 eV inside the conduction band).", "Counting from the valence-band top, the study from r²SCAN+rVV10's energies, in the same gap, has (+2/0) at 0.33 eV.", "At a charge of 0, it has 1 Te at 2.75 Å and 2 Bi at 3.08 Å, and one Te atom has moved 1.7 Å away from it. At a charge of +2, it has 4 Te at 2.86 to 3.35 Å and 1 Bi at 3.40 Å."], "on_the_method": {"known_error": "This sort of defect wasn't checked systematically, but donors' levels deeper than 0.1 eV were 0.3 eV from measured ones on average, and anion vacancies' 0.5 eV."}}, "run_times": {"this_property": ["Our DFT code, r²SCAN single point (20 atoms, 18 k-points): 17 s on 4 vCPUs (AMD EPYC).", "Our DFT code, r²SCAN single point (20 atoms, 56 k-points): 16 s on 16 vCPUs (AMD EPYC).", "Our DFT code, r²SCAN single point with band energies, 4 runs (20 atoms): from 13 s (36 k-points, bands at 4 k-points) to 28 s (18 k-points, bands at 45 k-points) on 16 vCPUs (AMD EPYC), summing to 90 s.", "Our DFT code, HSE06 single point with band energies (20 atoms, 18 k-points, bands at 3 k-points): 6.2 min on 32 vCPUs (AMD EPYC).", "Our DFT code, r²SCAN DFPT Γ-point phonons, permittivity and Born charges with their ground state (20 atoms, 36 k-points, 256-point k-mesh for the field's response in a reduced basis): 54 min on 16 vCPUs (AMD EPYC).", "Our DFT code, r²SCAN DFPT permittivity and Born charges with their ground state (20 atoms, 140 k-points, further k-points of its own for the field's response): 6.6 min on 16 vCPUs (AMD EPYC).", "pydefect, finite-size charge corrections, 18 runs: 2 to 4 s each on 4 vCPUs (Intel Xeon), summing to 40 s.", "Its runs, timed or not, include those on the perfect crystal, and the semilocal search for the defect's structures."]}}